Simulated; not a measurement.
{"formula": "Sr3Ag3Zn8", "space_group": "Immm", "property": "Bader charges", "method": {"name": "r²SCAN, with Bader's analysis of the density", "program": "our DFT code", "known_error": "In our tests on over 100 crystals, our DFT code's and VASP's mean charges of an element differed by 0.01 e in the median, and by about 0.3 e at most, in perchlorates, where our DFT code's match a calculation with all the electrons."}, "notes": ["Sites are numbered by element in the order of the structure's list, and are given only where an element's atoms differ by 0.05 e or more.", "A Bader charge is not an oxidation state: in a salt it's usually smaller, and in an alloy it also counts how the atoms share the space.", "Our own script averages the atoms' charges, and gives any maximum of the density on a bond between two like atoms of a non-metal or metalloid to those atoms.", "Electrons between the atoms, as in an electride, count as an atom's unless the density has a maximum there."], "values": {"mean_charges_e": {"Sr": 1.34, "Ag": -0.51, "Zn": -0.31}, "charges_of_unlike_sites_e": {"Zn1": -0.26, "Zn2": -0.36}, "mean_basin_volumes_Å3": {"Sr": 18.9, "Ag": 22.9, "Zn": 20.2}}, "structure": {"cell": {"a": 4.511, "b": 9.43, "c": 13.48}, "sites": [["Sr", "2a", 0, 0, 0], ["Sr", "4i", 0, 0, 0.3072], ["Ag", "2d", 0.5, 0, 0.5], ["Ag", "4h", 0, 0.2178, 0.5], ["Zn", "8l", 0, 0.2787, 0.1306], ["Zn", "8l", 0, 0.3556, 0.3268]], "relaxed_in": "r²SCAN", "starting_structure": "a calculated one from the Alexandria database"}, "ground_state": {"method": "r²SCAN", "program": "our DFT code", "energy_above_hull_meV_per_atom": 52, "magnetic_order": "none"}, "run_times": {"this_property": ["Our DFT code, r²SCAN single point with Bader charges (14 atoms, 324 k-points): 20 s on 16 vCPUs (AMD EPYC)."]}}